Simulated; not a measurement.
{"formula": "CeZnGa", "space_group": "P6_3/mmc", "property": "orbital make-up of the electronic states", "method": {"name": "r²SCAN, with Löwdin's projections of the states", "program": "our DFT code", "known_error": "In our tests on 61 crystals, our DFT code and VASP agreed within 0.05 eV on a centre and 1 point on a share nine times in ten, but another choice of orbitals often changes a share by 10 to 60% of itself, and typically moves a centre by 0.1 eV, or by 0.3 for an early metal's d and 0.7 for a metal's p."}, "notes": ["Our DFT code projects the states on free atoms' orbitals, made orthogonal by Löwdin's method, and our own script averages over energy, so counts and shares are approximate.", "A shell's centre is the mean energy of the middle 80% of its filled states, over all its element's atoms, and its marks are the means around their 10% and 90% points. Its count includes its share of the bonds, so a formally empty shell has one too.", "In our tests against measurement (in arXiv:1505.05245 and arXiv:2007.11150), r²SCAN put the d states of Zn and Cd 1.6 to 3.2 eV too high.", "Energies are from the Fermi level, and states are counted down to −12 eV, or −17 for Ce 5d, Zn 3d, Ga 4s and Ga 4p. A shell may have gaps between its marks, so its centre is a mean and needn't be a level. Weight in a distant band can pull a mark far out, and the centre too.", "Densities of states are of both spins, and are converged to about 5%, except beside narrow peaks and in dips. Those at the Fermi level are averaged over about 0.1 eV, so beside a steep edge they take in its tail.", "The rest of the states lies in shells that aren't named, such as most elements' outer s, or in no orbital, as between the atoms. Most metals' empty p shells aren't projected on, so their neighbours' counts and shares take in part of that weight.", "The d shell of Ce is wide enough to take in part of the neighbours' states, so its weight in the filled states and at the Fermi level can be too high.", "These states are calculated without spin–orbit coupling, which would split Ce 4f.", "The remaining notes are on the crystal's structure and ground state.", "A real form can lie above another if it is made at high pressure or temperature. DFT can also misrank two forms, as r²SCAN puts rutile above anatase, and hcp Co above bcc.", "r²SCAN leaves the 4f electron of trivalent Ce at the Fermi level, which can make an insulator a metal. A partly filled 4f shell has several states in r²SCAN, and a calculation can end in one that is up to 0.1 eV per atom above the lowest.", "r²SCAN can give a metal moments that are too large, or that the real one lacks, and can choose the wrong order."], "caution": "The crystal's structure or ground state is in some doubt; see the notes after the results.", "values": {"filled_shells": {"Ce 5d": {"electrons_per_atom": 2.4, "centre_eV": -2.04, "lower_mark_eV": -6.3, "upper_mark_eV": -0.3}, "Ce 4f": {"electrons_per_atom": 1.1, "centre_eV": -0.36, "lower_mark_eV": -1.1, "upper_mark_eV": -0.2}, "Zn 3d": {"electrons_per_atom": 9.9, "centre_eV": -7.4, "lower_mark_eV": -7.7, "upper_mark_eV": -7.2}, "Ga 4s": {"electrons_per_atom": 1.3, "centre_eV": -6.23, "lower_mark_eV": -7.9, "upper_mark_eV": -3.1}, "Ga 4p": {"electrons_per_atom": 2.7, "centre_eV": -1.71, "lower_mark_eV": -4.8, "upper_mark_eV": -0.4}}, "states_at_the_fermi_level_per_eV_per_atom": 0.32, "mean_states_per_eV_per_atom_in_ranges_from_the_fermi_level": {"−1.5 to 0 eV": 0.89, "−0.3 to 0 eV": 1.05, "0 to 0.3 eV": 0.62, "0 to 1.5 eV": 1.86}, "shares_at_the_fermi_level_percent": {"Ce 5d": 40, "Ce 4f": 39, "Ga 4p": 14, "Zn 3d": 1, "the rest": 6}, "states_at_the_fermi_level_per_eV_per_atom_of_its_element": {"Ce 5d": 0.39, "Ce 4f": 0.37, "Zn 3d": 0.006, "Ga 4s": 0.002, "Ga 4p": 0.13}}, "structure": {"cell": {"a": 4.476, "c": 7.66}, "sites": [["Ce", "2a", 0, 0, 0], ["Zn", "2c", "1/3", "2/3", 0.25], ["Ga", "2d", "1/3", "2/3", 0.75]], "relaxed_in": "r²SCAN", "starting_structure": "a calculated one from the Materials Project"}, "ground_state": {"method": "r²SCAN", "program": "our DFT code", "energy_above_hull_meV_per_atom": 18, "magnetic_order": "antiferromagnetic"}, "notes_on_the_results": {"notes": ["Within 1.5 eV of the Fermi level the density of states, per eV and atom and averaged over about 0.1 eV, is highest (5.96) at the upper end of that range. Within 1.5 eV of the Fermi level it is lowest (0.31) at +0.05 eV.", "The remaining notes are on the crystal's structure and ground state.", "The crystal lies 18 meV per atom above another structure of this formula, one built by analogy with a form of ErZnGa, in space group P6_3mc."]}, "run_times": {"this_property": ["Our DFT code, r²SCAN single point with density of states (12 atoms, 200 k-points, 1,215-point k-mesh for the density of states, spin-polarised): 2.3 min on 16 vCPUs (AMD EPYC)."]}}